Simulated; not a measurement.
{"formula": "La5Sn2Si", "space_group": "Pbam", "property": "Bader charges", "method": {"name": "r²SCAN, with Bader's analysis of the density", "program": "our DFT code", "known_error": "In our tests on over 100 crystals, our DFT code's and VASP's mean charges of an element differed by 0.01 e in the median, and by about 0.3 e at most, in perchlorates, where our DFT code's match a calculation with all the electrons."}, "notes": ["Sites are numbered by element in the order of the structure's list, and are given only where an element's atoms differ by 0.05 e or more.", "A Bader charge is not an oxidation state: in a salt it's usually smaller, and in an alloy it also counts how the atoms share the space.", "Our own script averages the atoms' charges, and gives any maximum of the density on a bond between two like atoms of a non-metal or metalloid to those atoms.", "Electrons between the atoms, as in an electride, count as an atom's unless the density has a maximum there.", "The values leave out spin–orbit coupling.", "The remaining notes are on the crystal's structure and ground state.", "r²SCAN can give a metal moments that are too large, or that the real one lacks, and can choose the wrong order."], "caution": "The crystal's structure or ground state is in some doubt; see the notes after the results.", "values": {"mean_charges_e": {"La": 1.2, "Sn": -1.97, "Si": -2.05}, "charges_of_unlike_sites_e": {"La1": 0.95, "La2": 1.32, "La3": 1.2}, "mean_basin_volumes_Å3": {"La": 27.9, "Sn": 44.7, "Si": 37.9}}, "structure": {"cell": {"a": 8.493, "b": 13.092, "c": 4.798}, "sites": [["La", "2a", 0, 0, 0], ["La", "4g", 0.146, 0.2928, 0], ["La", "4h", 0.1963, 0.5681, 0.5], ["Sn", "4h", 0.0764, 0.829, 0.5], ["Si", "2c", 0, 0.5, 0]], "relaxed_in": "r²SCAN", "starting_structure": "a calculated one from the Alexandria database"}, "ground_state": {"method": "r²SCAN", "program": "our DFT code", "energy_above_hull_meV_per_atom": 19, "magnetic_order": "ferromagnetic", "kind_of_order_is_decided_in_this_method": false}, "notes_on_the_results": {"notes": ["The remaining notes are on the crystal's structure and ground state.", "The crystal lies 19 meV per atom above another structure of this formula, one built by analogy with a form of La₅TcSn₂, in space group Pnma.", "The magnetic order is undecided, since the lowest states are too close to rank with confidence."]}, "run_times": {"this_property": ["Our DFT code, r²SCAN single point with Bader charges (16 atoms, 192 k-points, spin-polarised): 1.9 min on 16 vCPUs (AMD EPYC)."]}}